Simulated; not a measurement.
{"molecule": "VO(NH2)", "what": "How amidooxovanadium ionises, takes up an electron and breaks into ions, in the gas", "formula": "H2NOV", "ligands": {"NH2": "amido"}, "about": "Each species is calculated as one molecule in vacuum, in its lowest form found. Molecules are chosen to fill series, and some have never been made.", "series": ["The ions of MO(NH2), in the gas", "The ions of V(O)X, in the gas", "The ions of VO(NH2)ₙ, in the gas", "Ions by the loss of O from MO(NH2), in the gas", "Ions by the loss of O from V(O)X, in the gas", "Ions by the loss of O from VO(NH2)ₙ, in the gas", "Ions by the loss of NH2 from MO(NH2), in the gas", "Ions by the loss of X from V(O)X, in the gas", "Ions by the loss of NH2 from VO(NH2)ₙ, in the gas"], "method": {"program": "PySCF 2.15.1, with density fitting. Our own code converges most of its orbitals, by direct minimisation, moves the atoms, and does some of its sums in a faster order.", "structures": "Relaxed in ωB97X-D3(BJ) and def2-TZVP (def2-SVP on C and H past 12 atoms), with core potentials beyond Kr, and with diffuse s and p functions for an anion. Differences of its forces gave the harmonic vibrations. Hirshfeld's charges and spins rest on spherical, spin-restricted Hartree–Fock atoms in their ground configurations, with fractional fillings.", "search": "A neutral's shapes, conformers and spins were searched with the learned potential OrbMol-v2, and then with DFT. Each ion was relaxed in its likely spins, first in def2-SVP, from the neutral's structure, from forms that the potential proposed and, with up to 8 atoms, from stretched and bent ones. It's the lowest form that any start reached, even if its bonds changed. Other isomers weren't searched for, and may lie lower.", "energies": "Differences of single points on those structures, with all electrons and scalar relativity (X2C), in x2c-TZVPPall with diffuse s, p and d functions (on H, x2c-TZVPall with a diffuse s). Each electronic state is the lowest found in ωB97X-D3(BJ), and the other methods start from it. Open shells are unrestricted, and so is a singlet where that was found to lower it. The main method is ωB97M-V, whose VV10 term is added after convergence, and B2GP-PLYP is a double hybrid. Each species has the spin that is lowest in ωB97M-V, unless all three other functionals put another lower. PBE0, and r²SCAN more so, tend to spread a hole or an extra electron too widely, which makes such ions too stable. An anion counts only if it holds its electron, in ωB97M-V and at its own structure, since the energy of one that doesn't depends on the basis.", "CCSD(T)": "On BHandHLYP's determinant of the same state, in x2c-QZVPPall with diffuse s to f functions (on H, x2c-TZVPPall with diffuse s and p). The empty orbitals are cut to the natural ones with fillings over about 10⁻⁴, and MP2 adds the rest. The valence is correlated, with the outer core of groups 1 to 12 and the filled d shell of groups 13 and 14. It isn't extrapolated to a complete basis.", "shared_terms": "Every method's value includes the same spin–orbit shift, from two-component X2C with Boettger's screening, in a split-valence basis, with 30% exact and 70% non-collinear Slater exchange, whose spin part is scaled where a transition metal's spin would otherwise change. In tests that scaling itself lowered a state by up to 0.14 eV (2% of an ionisation energy), and which states had it isn't recorded. The shift can also miss much of a degenerate level's lowering, which matters most in small radicals of heavy metals. Adiabatic values and thresholds are for 0 K, with the same unscaled zero-point energies. Vertical ones have none. An affinity is positive where the anion lies below the neutral.", "neutrals_whose_search_was_refined_in_PBE0-D3(BJ)_in_dft": ["NH2"]}, "checks_against_measurements": ["On 24 measured vertical ionisation energies of transition metals' compounds (d⁰ and d¹⁰ halides and oxides, metallocenes and two carbonyls), ωB97M-V is off by a mean of 0.22 eV (2.3%), which passes the limit of 5% that was set beforehand, as do its trends. It had no case like this one, so this counts as unchecked.", "On 23 measured adiabatic ionisation energies of transition metals' compounds (small oxides, carbonyls, Cp compounds and three monofluorides), ωB97M-V is off by a mean of 0.22 eV (2.9%), which passes the limit of 5% that was set beforehand, as do its trends. It had no case like this one, so this counts as unchecked.", "On 36 measured adiabatic electron affinities of transition metals' compounds (mostly oxides and carbonyls, with only two halides), ωB97M-V is off by a mean of 0.20 eV (9.8%), which passes the limit of 12% that was set beforehand, as do its trends. It had no case like this one, so this counts as unchecked.", "On 14 measured vertical detachment energies (two thirds of them of metal halides' closed-shell anions), ωB97M-V is off by a mean of 0.13 eV (2.7%), but that is too few to judge. It gave no value for 1 more. Its mean signed error is -2.0%, and its largest is 0.22 eV. Its differences between related molecules are 17% off, and 5 of the 5 that are clearly not zero have the right sign. The other methods' mean errors are PBE0-D3(BJ) 11.1% on 14, r²SCAN-D4 15.0% on 14, B2GP-PLYP-D3(BJ) 5.4% on 14, CCSD(T) 1.2% on 14.", "On 16 measured thresholds of dissociative ionisation (of halomethanes, three hydrides and three carbonyls), ωB97M-V is off by a mean of 0.25 eV (2.1%), which passes the limit of 3% that was set beforehand, as do its trends. It had no case like this one, so this counts as unchecked.", "Vertical affinities and the other thresholds have no check of their own."], "check_of_the_search": "120 of these molecules, of up to 25 atoms, were drawn at random and calculated again from other starts, with twice the search. Of 63 main-group ones, 59 kept their ionisation energies and adiabatic affinity within 0.05 eV (about 0.5% of an ionisation energy), and in 1 a value changed by over 0.2 eV or only one search found the ion. Of 57 with a transition metal, 54 kept their ionisation energies and adiabatic affinity within 0.05 eV (about 0.5% of an ionisation energy), and in none a value changed by over 0.2 eV or only one search found the ion.", "check_in_a_second_code": "Psi4 1.11 repeated ωB97M-V's single points for 56 small molecules drawn at random, from its own first guess and with no search for the electronic state. Of 99 adiabatic ionisation energies and affinities, 88 agree within 0.02 eV (about 0.2% of an ionisation energy, or 1% of an affinity), and 9 differ by over 0.1 eV. In 8 of those Psi4's total energies are the higher, as they would be if it stopped in a higher state. The median difference is 0.3 meV. ", "doubts": ["Some of these results are doubtful; see the notes after them."], "ionisation": {"vertical_ionisation_energy": {"eV": {"ωB97M-V": 8.06, "PBE0-D3(BJ)": 7.97, "r²SCAN-D4": 7.69, "B2GP-PLYP-D3(BJ)": 8.36, "CCSD(T)": 7.84}, "agreement": "They agree on its sign, and span 0.67 eV (8% of ωB97M-V's).", "of_which_eV": {"spin–orbit": 0.0}}, "adiabatic_ionisation_energy": {"eV": {"ωB97M-V": 7.52, "PBE0-D3(BJ)": 7.44, "r²SCAN-D4": 7.17, "B2GP-PLYP-D3(BJ)": 7.24, "CCSD(T)": 7.22}, "agreement": "They agree on its sign, and span 0.35 eV (5% of ωB97M-V's).", "of_which_eV": {"zero-point": 0.05, "spin–orbit": 0.0}}, "the_ion's_relaxation_from_the_neutral's_structure_in_ωB97M-V_eV": -0.59, "the_orbital_that_is_emptied_in_ωB97M-V": {"percent_on": {"V 3d": 74, "N 2p": 19}, "rms_radius_Å": 1.3, "without_that_electron_it_is_a": "doublet"}}, "attachment": {"vertical_electron_affinity": {"eV": {"ωB97M-V": 1.07, "PBE0-D3(BJ)": 1.21, "r²SCAN-D4": 1.25, "B2GP-PLYP-D3(BJ)": 1.07, "CCSD(T)": 1.18}, "agreement": "They agree on its sign, and span 0.18 eV (17% of ωB97M-V's).", "of_which_eV": {"spin–orbit": 0.0}}, "adiabatic_electron_affinity": {"eV": {"ωB97M-V": 1.18, "PBE0-D3(BJ)": 1.3, "r²SCAN-D4": 1.36, "B2GP-PLYP-D3(BJ)": 1.18, "CCSD(T)": 1.31}, "agreement": "They agree on its sign, and span 0.18 eV (15% of ωB97M-V's).", "of_which_eV": {"zero-point": 0.03, "spin–orbit": 0.0}}, "anion's_vertical_detachment_energy": {"eV": {"ωB97M-V": 1.24, "PBE0-D3(BJ)": 1.37, "r²SCAN-D4": 1.38, "B2GP-PLYP-D3(BJ)": 1.2, "CCSD(T)": 1.32}, "agreement": "They agree on its sign, and span 0.18 eV (15% of ωB97M-V's).", "of_which_eV": {"spin–orbit": 0.0}}, "the_ion's_relaxation_from_the_neutral's_structure_in_ωB97M-V_eV": -0.09, "the_extra_electron's_orbital_in_the_relaxed_anion_in_ωB97M-V": {"percent_on": {"V 4s": 53, "V 3d": 24, "O 2p": 6, "beyond the free atoms' filled and partly filled shells": 15}, "rms_radius_Å": 2.0, "without_that_electron_it_is_a": "triplet"}}, "breaking": {"a_threshold_is": "The least energy that an electron has to bring, for two parts at rest in their lowest forms. An ion can appear later than that, since no barrier or rate of breaking is calculated, and attachment happens only at the molecule's resonances, which aren't calculated either. A negative threshold means that the step gives out energy. To break a bond into neutrals or an ion pair, an electron usually has to excite the molecule first, which can take several eV more than the energy given. Only the breaks that are listed were calculated, and another, such as one within a ligand or the loss of H2 or HX, may need less.", "breaks": [{"parts": [{"species": "V(NH2)", "name": "amidovanadium", "spins": {"V(NH2)": "quintet", "V(NH2)⁺": "quartet", "V(NH2)⁻": "quartet"}, "in_ωB97M-V_eV": {"adiabatic ionisation energy": 6.48, "adiabatic electron affinity": 0.61}}, {"species": "O", "name": "oxygen atom", "spins": {"O": "triplet", "O⁺": "quartet", "O⁻": "doublet"}, "in_ωB97M-V_eV": {"adiabatic ionisation energy": 13.79, "adiabatic electron affinity": 1.47}}], "thresholds": [{"bond dissociation energy at 0 K": "VO(NH2) → V(NH2) + O", "eV": {"ωB97M-V": 6.16, "PBE0-D3(BJ)": 5.97, "r²SCAN-D4": 6.34, "B2GP-PLYP-D3(BJ)": 6.49, "CCSD(T)": 6.54}, "agreement": "They agree on its sign, and span 0.57 eV (9% of ωB97M-V's).", "of_which_eV": {"zero-point": -0.09, "spin–orbit": 0.0}}, {"dissociative ionisation": "e⁻ + VO(NH2) → V(NH2)⁺ + O + 2 e⁻", "eV": {"ωB97M-V": 12.64, "PBE0-D3(BJ)": 12.6, "r²SCAN-D4": 13.03, "B2GP-PLYP-D3(BJ)": 12.96, "CCSD(T)": 13.09}, "agreement": "They agree on its sign, and span 0.49 eV (4% of ωB97M-V's).", "of_which_eV": {"zero-point": -0.07, "spin–orbit": 0.0}, "dissociation_energy_of_VO(NH2)⁺_into_these_in_ωB97M-V_eV": 5.13}, {"dissociative ionisation": "e⁻ + VO(NH2) → V(NH2) + O⁺ + 2 e⁻", "eV": {"ωB97M-V": 19.94, "PBE0-D3(BJ)": 19.8, "r²SCAN-D4": 20.03, "B2GP-PLYP-D3(BJ)": 20.14, "CCSD(T)": 20.04}, "agreement": "They agree on its sign, and span 0.34 eV (2% of ωB97M-V's).", "of_which_eV": {"zero-point": -0.09, "spin–orbit": 0.0}, "dissociation_energy_of_VO(NH2)⁺_into_these_in_ωB97M-V_eV": 12.43}, {"dissociative attachment": "e⁻ + VO(NH2) → V(NH2)⁻ + O", "eV": {"ωB97M-V": 5.54, "PBE0-D3(BJ)": 5.53, "r²SCAN-D4": 5.96, "B2GP-PLYP-D3(BJ)": 5.91, "CCSD(T)": 5.8}, "agreement": "They agree on its sign, and span 0.43 eV (8% of ωB97M-V's).", "of_which_eV": {"zero-point": -0.11, "spin–orbit": 0.0}, "dissociation_energy_of_VO(NH2)⁻_into_these_in_ωB97M-V_eV": 6.72}, {"dissociative attachment": "e⁻ + VO(NH2) → V(NH2) + O⁻", "eV": {"ωB97M-V": 4.69, "PBE0-D3(BJ)": 4.6, "r²SCAN-D4": 4.85, "B2GP-PLYP-D3(BJ)": 5.12, "CCSD(T)": 5.14}, "agreement": "They agree on its sign, and span 0.54 eV (12% of ωB97M-V's).", "of_which_eV": {"zero-point": -0.09, "spin–orbit": 0.0}, "dissociation_energy_of_VO(NH2)⁻_into_these_in_ωB97M-V_eV": 5.87}, {"ion pair": "e⁻ + VO(NH2) → V(NH2)⁺ + O⁻ + e⁻", "eV": {"ωB97M-V": 11.17, "PBE0-D3(BJ)": 11.23, "r²SCAN-D4": 11.54, "B2GP-PLYP-D3(BJ)": 11.58, "CCSD(T)": 11.7}, "agreement": "They agree on its sign, and span 0.53 eV (5% of ωB97M-V's).", "of_which_eV": {"zero-point": -0.07, "spin–orbit": 0.0}}]}, {"parts": [{"species": "VO", "name": "vanadium monoxide", "spins": {"VO": "quartet", "VO⁺": "triplet", "VO⁻": "triplet"}, "in_ωB97M-V_eV": {"adiabatic ionisation energy": 7.2, "adiabatic electron affinity": 1.14}}, {"species": "NH2", "name": "amino radical", "spins": {"NH2": "doublet", "NH2⁺": "triplet", "NH2⁻": "singlet"}, "in_ωB97M-V_eV": {"adiabatic ionisation energy": 11.11, "adiabatic electron affinity": 0.67}}], "thresholds": [{"bond dissociation energy at 0 K": "VO(NH2) → VO + NH2", "eV": {"ωB97M-V": 3.43, "PBE0-D3(BJ)": 3.16, "r²SCAN-D4": 3.17, "B2GP-PLYP-D3(BJ)": 3.29, "CCSD(T)": 3.41}, "agreement": "They agree on its sign, and span 0.27 eV (8% of ωB97M-V's).", "of_which_eV": {"zero-point": -0.14, "spin–orbit": 0.0}}, {"dissociative ionisation": "e⁻ + VO(NH2) → VO⁺ + NH2 + 2 e⁻", "eV": {"ωB97M-V": 10.63, "PBE0-D3(BJ)": 10.62, "r²SCAN-D4": 10.77, "B2GP-PLYP-D3(BJ)": 10.51, "CCSD(T)": 10.68}, "agreement": "They agree on its sign, and span 0.26 eV (2% of ωB97M-V's).", "of_which_eV": {"zero-point": -0.13, "spin–orbit": 0.0}, "dissociation_energy_of_VO(NH2)⁺_into_these_in_ωB97M-V_eV": 3.12}, {"dissociative ionisation": "e⁻ + VO(NH2) → VO + NH2⁺ + 2 e⁻", "eV": {"ωB97M-V": 14.54, "PBE0-D3(BJ)": 14.26, "r²SCAN-D4": 14.26, "B2GP-PLYP-D3(BJ)": 14.37, "CCSD(T)": 14.53}, "agreement": "They agree on its sign, and span 0.28 eV (2% of ωB97M-V's).", "of_which_eV": {"zero-point": -0.2, "spin–orbit": 0.0}, "dissociation_energy_of_VO(NH2)⁺_into_these_in_ωB97M-V_eV": 7.02}, {"dissociative attachment": "e⁻ + VO(NH2) → VO⁻ + NH2", "eV": {"ωB97M-V": 2.29, "PBE0-D3(BJ)": 2.23, "r²SCAN-D4": 2.32, "B2GP-PLYP-D3(BJ)": 2.33, "CCSD(T)": 2.2}, "agreement": "They agree on its sign, and span 0.13 eV (6% of ωB97M-V's).", "of_which_eV": {"zero-point": -0.15, "spin–orbit": 0.0}, "dissociation_energy_of_VO(NH2)⁻_into_these_in_ωB97M-V_eV": 3.47}, {"dissociative attachment": "e⁻ + VO(NH2) → VO + NH2⁻", "eV": {"ωB97M-V": 2.76, "PBE0-D3(BJ)": 2.62, "r²SCAN-D4": 2.64, "B2GP-PLYP-D3(BJ)": 2.65, "CCSD(T)": 2.68}, "agreement": "They agree on its sign, and span 0.14 eV (5% of ωB97M-V's).", "of_which_eV": {"zero-point": -0.15, "spin–orbit": 0.0}, "dissociation_energy_of_VO(NH2)⁻_into_these_in_ωB97M-V_eV": 3.94}, {"ion pair": "e⁻ + VO(NH2) → VO⁺ + NH2⁻ + e⁻", "eV": {"ωB97M-V": 9.96, "PBE0-D3(BJ)": 10.08, "r²SCAN-D4": 10.24, "B2GP-PLYP-D3(BJ)": 9.87, "CCSD(T)": 9.96}, "agreement": "They agree on its sign, and span 0.37 eV (4% of ωB97M-V's).", "of_which_eV": {"zero-point": -0.14, "spin–orbit": 0.0}}]}], "notes": ["In ωB97M-V the lowest dissociative ionisation here is e⁻ + VO(NH2) → VO⁺ + NH2 + 2 e⁻, at 10.63 eV. It's the lowest in the other methods too.", "In ωB97M-V the lowest dissociative attachment here is e⁻ + VO(NH2) → VO⁻ + NH2, at 2.29 eV. It's the lowest in the other methods too."]}, "structures": [{"species": "VO(NH2)", "spin": "triplet", "⟨S²⟩_in_ωB97M-V": 2.03, "spins_relaxed": ["singlet", "triplet"], "electronic_energies_of_other_low_spins_over_this_one_eV": {"singlet": {"ωB97M-V": 0.39, "PBE0-D3(BJ)": 0.33, "r²SCAN-D4": 0.24, "B2GP-PLYP-D3(BJ)": 0.32, "note": "This is a mixture of spins (⟨S²⟩ is 1.00 in ωB97M-V), so the pure singlet's gap may differ much. It's probably about twice as large."}}, "starts_relaxed": {"by the learned potential": 22, "by DFT": 10}, "in_ωB97X-D3(BJ)": {"parts": [{"part": "V", "count": 1, "Hirshfeld_charge_e": 0.64, "Hirshfeld_spin": 2.11}, {"part": "O", "count": 1, "distances_Å": {"V–O": 1.585}, "Hirshfeld_charge_e": -0.42, "Hirshfeld_spin": -0.12}, {"part": "NH2", "count": 1, "distances_Å": {"V–N": 1.933}, "Hirshfeld_charge_e": -0.21, "Hirshfeld_spin": 0.01}], "angles_degrees": {"N–V–O": [139]}, "zero_point_energy_eV": 0.73, "harmonic_wavenumbers_cm⁻¹": "138 156 481 494 648 1080 1567 3565 3646", "atoms_Å": "V 0.000 0.000 0.000; O 0.833 -1.174 -0.664; N -0.501 0.605 1.766; H -1.063 1.413 2.004; H -0.238 0.158 2.633"}}, {"species": "VO(NH2)⁺", "spin": "doublet", "⟨S²⟩_in_ωB97M-V": 0.78, "spins_relaxed": ["doublet", "quartet"], "starts_relaxed": {"by the learned potential": 20, "by DFT": 7}, "in_ωB97X-D3(BJ)": {"parts": [{"part": "V", "count": 1, "Hirshfeld_charge_e": 1.07, "Hirshfeld_spin": 1.16}, {"part": "O", "count": 1, "distances_Å": {"V–O": 1.524}, "Hirshfeld_charge_e": -0.19, "Hirshfeld_spin": -0.08}, {"part": "NH2", "count": 1, "distances_Å": {"V–N": 1.8}, "Hirshfeld_charge_e": 0.12, "Hirshfeld_spin": -0.08}], "angles_degrees": {"N–V–O": [113]}, "zero_point_energy_eV": 0.783, "harmonic_wavenumbers_cm⁻¹": "258 412 596 734 773 1204 1558 3505 3591", "atoms_Å": "V 0.000 0.000 0.000; O 0.596 -1.400 -0.079; N -0.638 0.404 1.634; H -1.085 1.255 1.968; H -0.581 -0.268 2.396"}}, {"species": "VO(NH2)⁻", "spin": "quartet", "⟨S²⟩_in_ωB97M-V": 3.78, "spins_relaxed": ["doublet", "quartet"], "electronic_energies_of_other_low_spins_over_this_one_eV": {"doublet": {"ωB97M-V": 0.33, "PBE0-D3(BJ)": 0.45, "r²SCAN-D4": 0.38, "B2GP-PLYP-D3(BJ)": 0.41, "note": "This is a mixture of spins (⟨S²⟩ is 1.60 in ωB97M-V), so the pure doublet's gap may differ much."}}, "starts_relaxed": {"by the learned potential": 32, "by DFT": 13}, "in_ωB97X-D3(BJ)": {"parts": [{"part": "V", "count": 1, "Hirshfeld_charge_e": -0.11, "Hirshfeld_spin": 3.03}, {"part": "O", "count": 1, "distances_Å": {"V–O": 1.633}, "Hirshfeld_charge_e": -0.55, "Hirshfeld_spin": -0.08}, {"part": "NH2", "count": 1, "distances_Å": {"V–N": 1.978}, "Hirshfeld_charge_e": -0.34, "Hirshfeld_spin": 0.05}], "angles_degrees": {"N–V–O": [135]}, "zero_point_energy_eV": 0.704, "harmonic_wavenumbers_cm⁻¹": "171 207 324 422 564 945 1541 3542 3635", "atoms_Å": "V 0.000 0.000 0.000; O 0.866 -1.286 -0.511; N -0.591 0.680 1.761; H -1.133 1.528 1.883; H -0.424 0.285 2.676"}}], "notes_on_the_results": {"doubts": ["ωB97M-V is 0.53 eV from CCSD(T) for e⁻ + VO(NH2) → V(NH2)⁺ + O⁻ + e⁻ (and over 0.35 eV for 3 more thresholds), so the main value is unsure.", "CCSD(T) is unsure, since its triples move it by 0.91 eV for e⁻ + VO(NH2) → V(NH2) + O⁺ + 2 e⁻ (and over 0.6 eV for 5 more thresholds).", "In the reference determinant of B2GP-PLYP-D3(BJ), VO(NH2)⁺ is a mixture of spins (⟨S²⟩ is 1.00, against 0.75 for a pure doublet), which makes B2GP-PLYP-D3(BJ) less sure.", "In the reference determinant of CCSD(T), VO⁻ is a mixture of spins (⟨S²⟩ is 2.18, against 2.00 for a pure triplet), which makes CCSD(T) and B2GP-PLYP-D3(BJ) less sure.", "In ωB97M-V, VO(NH2)⁺ at the neutral's structure is a mixture of spins (⟨S²⟩ is 0.92, against 0.75 for a pure doublet), and no energy is corrected for that."]}, "run_times": ["search over shapes, conformers and spins, with the learned potential OrbMol-v2, 3 runs (2 to 5 atoms): 11 to 17 s each on 4 vCPUs (AMD EPYC).", "ωB97X-D3(BJ) relaxations of a neutral species, with its vibrations, and its single points in four functionals and with spin–orbit coupling, and its ions at that structure, its Hartree–Fock orbitals and its dipole in small fields, in PySCF, 5 runs (1 to 5 atoms): 36 to 655 s each on 4 vCPUs (AMD EPYC, Intel Xeon).", "CCSD(T) in a quadruple-zeta basis, in PySCF, 3 runs (5 atoms): 143 to 616 s each on 8 vCPUs (AMD EPYC).", "search over the ions' shapes, conformers and spins, with the learned potential OrbMol-v2, 3 runs (3 to 5 atoms): 16 to 44 s each on 4 vCPUs (AMD EPYC).", "ωB97X-D3(BJ) relaxations of a cation, with its vibrations, and its single points in four functionals and with spin–orbit coupling, in PySCF, 5 runs (1 to 5 atoms): 7 to 223 s each on 4 vCPUs (AMD EPYC).", "ωB97X-D3(BJ) relaxations of an anion, with its vibrations, and its single points in four functionals and with spin–orbit coupling, in PySCF, 5 runs (1 to 5 atoms): 10 to 580 s each on 4 vCPUs (AMD EPYC).", "CCSD(T) in a quadruple-zeta basis, in PySCF, 12 runs (1 to 4 atoms): 5 to 210 s each on 4 vCPUs (AMD EPYC, Intel Xeon)."]}